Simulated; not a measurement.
{"fragment": "AlH2", "formula": "AlH2", "face": "Al₃Ta(110)", "about": "Part of a network of reactions for the thermal atomic layer deposition of Al3Ta on itself. The slab was cut from the crystal at rev-vdW-DF2's lattice (a = 3.846, c = 8.550 Å), and is 8.1 Å thick, with its lowest 57% of atoms held and Al outermost. In rev-vdW-DF2 it had the lowest surface energy of 23 endings of 9 low-index faces that aren't polar, each in its smallest cell, at chemical potentials midway between those of the film's equilibria with its two neighbouring solids. In rev-vdW-DF2's tests of this slab with Cl, CO and an adatom, a finer k-mesh than the energies' moved an energy of adsorption by up to 0.01 eV (0.7%), a wider cell (where the site was the same) by 0.01 eV (0.6%), and more held layers by 0.04 eV (2.3%), where the percentages are of those energies' mean size.", "method": "Plane-wave PAW DFT. rev-vdW-DF2 made the structures and vibrations, from starts that learned potentials proposed, and r²SCAN+rVV10, optB88-vdW and RPBE are single points on those structures. optB88-vdW is close kin to rev-vdW-DF2, so their agreement shows little, and RPBE has no dispersion, so it binds large fragments too weakly. A star marks what is adsorbed. Each fragment is alone in its cell on a clean face, where a film that grows is crowded and rough. Energies are electronic, with no zero-point energy unless they say so. The slab is Al66Ta18, with its lowest 48 atoms held, in a cell of 1.40 nm² by 25 Å, with a dipole correction. Its k-mesh is 2×2 shifted for structures and 3×3 for energies, which are extrapolated from a Gaussian smearing of 0.2 eV. Each energy had a search for lower electronic states. rev-vdW-DF2's also tested for a magnet, and the other methods have spin only where it found one. Free molecules and solids were relaxed in rev-vdW-DF2 too, in cells and meshes of their own, and each method has one cutoff for them and the slab. Atoms count as bonded within 1.22 times the sum of their covalent radii plus 0.1 Å, and hollows of different stacking aren't told apart. Wavenumbers are with the slab held still, so by the reduced mass the stretch of a bond to one of its atoms is too low, by up to about half where that atom is much the lighter.", "search": "The learned potential PET-MAD relaxed 32 starts, which were made by docking it at random sites. It then tried 16 changes to the lowest. Another learned potential relaxed 96 more starts. DFT relaxed 3 of the proposed structures.", "known_errors": ["Against 9 binding energies of H, O and small molecules on Ru, Rh and Ir, derived from measurements, the mean absolute error was 0.33 eV (29% of the mean size) in rev-vdW-DF2, 0.49 (43%) in r²SCAN+rVV10, 0.33 (29%) in optB88-vdW and 0.29 (25%) in RPBE. In rev-vdW-DF2, all of them were too strong. RPBE's error is mostly that of NH₃ and two alkanes, which it binds too weakly or not at all. In rev-vdW-DF2, 7 differences between them of over 0.2 eV (0.61 on average) were 25% off, and 100% had the right sign. So rev-vdW-DF2 missed our pass mark (0.2 eV and 25%, with differences under 50% off and 85% right in sign). Trends between faces are barely tested. No measured case had a halogen, a precursor or a large ligand, or was on Mo or a compound.", "In all 26 whole reactions that were checked against tabulated enthalpies (of metal halides, carbonyls and RuO₄), all four methods put the way from the gaseous precursor to the film too far uphill, by a mean 1.6 to 1.9 eV a molecule (47% to 57% of the mean size). Their spread doesn't show this error, and how it's shared among the steps is unknown.", "A random 75 early fragments were searched again, about three times as hard and from another seed. In rev-vdW-DF2 that found a state over 0.1 eV lower (3% of a mean formation energy) in 6 of them, by at most 0.8 eV. The larger ones among them had had about 50 to 65 starts on PET-MAD, where later ones have 112."], "first_starts_that_became_something_else_on_PET-MAD": {"AlH* + H*": 1}, "formation_energy_eV": {"reaction": "Al(solid) + H2(g) → AlH2*", "rev-vdW-DF2": -0.14, "r²SCAN+rVV10": -0.18, "optB88-vdW": -0.21, "RPBE": 0.06, "range": "0.27 eV, 183% of their mean size (0.07 eV without RPBE)", "signs": "differ, but only by RPBE's"}, "in_rev-vdW-DF2": {"bonded": "Al to 3 Al and 1 Ta; H to 1 Al", "bonds_to_the_slab_Å": {"Al1–Al(s)": [2.62, 2.82, 3.07], "Al1–Ta(s)": [2.69], "H2–Al(s)": [1.75]}, "own_bonds_Å": {"Al1–H2": 1.79, "Al1–H3": 1.59}, "bader_charge_e": -0.38, "bader_charges_e": {"Al1": 1.19, "H2": -0.87, "H3": -0.7}, "work_function_eV": {"clean": 4.01, "with_it": 4.21}, "d_band_centre_of_the_bonded_atoms_when_clean_eV": 0.47, "largest_move_of_a_slab_atom_Å": 0.16, "wavenumbers_cm-1": "106 189 270 310 469 482 1159 1299 1844", "poses_and_their_eV_above_it_on_the_structures_mesh": [["Al to 3 Al and 1 Ta; H to 1 Al", 0.0], ["Al to 4 Al and 1 Ta; H to 1 Al (×2)", 0.14]], "structure_Å": "Al1 0.00 0.00 1.40; H2 1.18 1.30 1.76; H3 -0.49 -0.40 2.87; Ta(s) -0.18 -0.31 -1.27; Al(s) 1.21 -2.45 0.00; Al(s) -1.57 1.88 0.00; Al(s) 1.25 1.92 0.13"}, "run_times": ["a search for a fragment's poses with the learned potential PET-MAD (87 atoms): 206 s on 16 vCPUs (Intel Xeon).", "relaxations with a learned potential, and not DFT (87 atoms): 15 s on one shared H100.", "rev-vdW-DF2 relaxation of a slab, 4 runs (84 to 87 atoms): 35 to 122 s each on 16 vCPUs (AMD EPYC).", "rev-vdW-DF2 single point on a slab, with a search for lower electronic states, 3 runs (84 to 87 atoms): 18 to 240 s each on 16 vCPUs (AMD EPYC).", "r²SCAN+rVV10 single point on a slab, with a search for lower electronic states, 2 runs (84 to 87 atoms): 126 to 130 s each on 16 vCPUs (AMD EPYC).", "optB88-vdW single point on a slab, with a search for lower electronic states, 2 runs (84 to 87 atoms): 29 to 48 s each on 16 vCPUs (AMD EPYC).", "RPBE single point on a slab, with a search for lower electronic states, 2 runs (84 to 87 atoms): 28 to 46 s each on 16 vCPUs (AMD EPYC, Intel Xeon).", "rev-vdW-DF2 force constants of an adsorbate by finite differences in the DFT code (87 atoms): 240 s on 16 vCPUs (AMD EPYC)."]}